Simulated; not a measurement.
{"formula": "MnTaVO6", "space_group": "P-31c", "property": "infrared spectrum", "method": {"name": "r²SCAN+U (U = 1.7 eV on Mn and 1 eV on V), from the harmonic vibrations at Γ and the Born charges, with those charges from Berry phases, and with the electronic permittivity in HSE06", "program": "dft", "known_error": "In our tests of r²SCAN on 200 measured infrared and Raman lines of 41 crystals, half of the frequencies were within 1.6% and nine in ten within 7%, soft ones worst, but no intensity was compared with a measurement; none of those tests was on a magnet."}, "notes": ["In our tests HSE06's electronic permittivity was 5% below the measured one in MnO, and 7 to 25% below PBEsol+U's in four oxides.", "By symmetry, the optical modes are 3A1g + 8Eg, seen in Raman spectra alone; 5A2u + 9Eu, seen in infrared spectra alone; and 4A1u + 5A2g, seen in neither.", "Only a few kinds of bond are examined in naming a mode's motion, so it may also stretch others.", "The lines are at their harmonic, transverse frequencies, and a negative one is imaginary. Stability away from Γ wasn't calculated. Intensities are areas, averaged over directions and for a mole of the formula as it's written. A relative one has the largest as 100, and is null where symmetry forbids the line. Brackets give the direction of the field that is absorbed. Only the main shares of the kinetic energy are given.", "The values leave out spin–orbit coupling.", "The remaining notes are on the crystal's structure and ground state.", "In our tests on oxides of divalent Mn or Ni, the gap in r²SCAN with a U was mostly too narrow, by up to 1.8 eV.", "r²SCAN+U can choose the wrong magnetic order, or give one to a crystal that really has none."], "caution": "The crystal's structure or ground state is in some doubt; see the notes after the results.", "structure": {"cell": {"a": 5.039, "c": 9.114}, "sites": [["Mn", "2b", 0, 0, 0], ["Ta", "2c", "1/3", "2/3", 0.25], ["V", "2d", "2/3", "1/3", 0.25], ["O", "12i", 0.0147, 0.3644, 0.6356]], "relaxed_in": "r²SCAN+U (U = 1.7 eV on Mn and 1 eV on V)", "starting_structure": "a calculated one from the Alexandria database"}, "values": {"infrared_active_lines": 14, "strongest_line_cm-1": null, "as_calculated_for_the_unstable_structure": {"strongest_line_cm-1": 137, "its_intensity_km_per_mol": 7023, "total_intensity_km_per_mol": 15215, "highest_polar_longitudinal_frequency_cm-1": 738, "lines": [{"frequency_cm-1": -139, "symmetry": "A2u (∥ c)", "relative_intensity": 1, "raman_active": false, "kinetic_energy": "V 54%, Ta 39%"}, {"frequency_cm-1": -127, "symmetry": "A2g", "relative_intensity": null, "raman_active": false, "kinetic_energy": "Ta 52%, V 45%"}, {"frequency_cm-1": 75, "symmetry": "Eg", "relative_intensity": null, "raman_active": true, "kinetic_energy": "Ta 65%, O 20%, V 16%"}, {"frequency_cm-1": 127, "symmetry": "A2g", "relative_intensity": null, "raman_active": false, "kinetic_energy": "Ta 41%, O 30%, V 29%"}, {"frequency_cm-1": 137, "symmetry": "Eu (⊥ c)", "relative_intensity": 100, "raman_active": false, "kinetic_energy": "O 54%, Mn 27%"}, {"frequency_cm-1": 159, "symmetry": "Eg", "relative_intensity": null, "raman_active": true, "kinetic_energy": "O 83%"}, {"frequency_cm-1": 161, "symmetry": "Eu (⊥ c)", "relative_intensity": 22, "raman_active": false, "kinetic_energy": "Mn 66%, O 19%"}, {"frequency_cm-1": 178, "symmetry": "A2u (∥ c)", "relative_intensity": 5, "raman_active": false, "kinetic_energy": "Mn 70%, O 27%"}, {"frequency_cm-1": 187, "symmetry": "Eu (⊥ c)", "relative_intensity": 14, "raman_active": false, "kinetic_energy": "Mn 82%"}, {"frequency_cm-1": 216, "symmetry": "A1u", "relative_intensity": null, "raman_active": false, "kinetic_energy": "Mn 99%"}, {"frequency_cm-1": 222, "symmetry": "Eu (⊥ c)", "relative_intensity": 2, "raman_active": false, "kinetic_energy": "O 92%"}, {"frequency_cm-1": 258, "symmetry": "Eg", "relative_intensity": null, "raman_active": true, "kinetic_energy": "O 92%"}, {"frequency_cm-1": 286, "symmetry": "A2u (∥ c)", "relative_intensity": 0, "raman_active": false, "kinetic_energy": "O 75%"}, {"frequency_cm-1": 303, "symmetry": "A2g", "relative_intensity": null, "raman_active": false, "kinetic_energy": "O 96%"}, {"frequency_cm-1": 352, "symmetry": "Eu (⊥ c)", "relative_intensity": 17, "raman_active": false, "kinetic_energy": "V 70%, Ta 17%"}, {"frequency_cm-1": 355, "symmetry": "Eg", "relative_intensity": null, "raman_active": true, "kinetic_energy": "V 70%, Ta 16%"}, {"frequency_cm-1": 356, "symmetry": "A1u", "relative_intensity": null, "raman_active": false, "kinetic_energy": "O 100%"}, {"frequency_cm-1": 377, "symmetry": "A1g", "relative_intensity": null, "raman_active": true, "kinetic_energy": "O 100%"}, {"frequency_cm-1": 425, "symmetry": "Eu (⊥ c)", "relative_intensity": 24, "raman_active": false, "kinetic_energy": "O 99%"}, {"frequency_cm-1": 435, "symmetry": "A2u (∥ c)", "relative_intensity": 8, "raman_active": false, "kinetic_energy": "O 97%", "motion": "stretches V–O"}, {"frequency_cm-1": 443, "symmetry": "A2g", "relative_intensity": null, "raman_active": false, "kinetic_energy": "O 100%"}, {"frequency_cm-1": 448, "symmetry": "Eg", "relative_intensity": null, "raman_active": true, "kinetic_energy": "O 100%"}, {"frequency_cm-1": 459, "symmetry": "Eg", "relative_intensity": null, "raman_active": true, "kinetic_energy": "O 98%", "motion": "stretches V–O"}, {"frequency_cm-1": 475, "symmetry": "Eu (⊥ c)", "relative_intensity": 3, "raman_active": false, "kinetic_energy": "O 98%", "motion": "stretches V–O"}, {"frequency_cm-1": 546, "symmetry": "Eg", "relative_intensity": null, "raman_active": true, "kinetic_energy": "O 98%", "motion": "stretches Ta–O"}, {"frequency_cm-1": 549, "symmetry": "A2u (∥ c)", "relative_intensity": 18, "raman_active": false, "kinetic_energy": "O 74%, V 19%", "motion": "stretches Ta–O"}, {"frequency_cm-1": 568, "symmetry": "Eu (⊥ c)", "relative_intensity": 2, "raman_active": false, "kinetic_energy": "O 97%", "motion": "stretches Ta–O"}, {"frequency_cm-1": 616, "symmetry": "Eg", "relative_intensity": null, "raman_active": true, "kinetic_energy": "O 95%", "motion": "stretches Ta–O"}, {"frequency_cm-1": 633, "symmetry": "Eu (⊥ c)", "relative_intensity": 0, "raman_active": false, "kinetic_energy": "O 96%", "motion": "stretches Ta–O"}, {"frequency_cm-1": 658, "symmetry": "A1u", "relative_intensity": null, "raman_active": false, "kinetic_energy": "O 100%", "motion": "stretches V–O"}, {"frequency_cm-1": 659, "symmetry": "A1g", "relative_intensity": null, "raman_active": true, "kinetic_energy": "O 100%", "motion": "stretches V–O"}, {"frequency_cm-1": 659, "symmetry": "A2g", "relative_intensity": null, "raman_active": false, "kinetic_energy": "O 71%, V 23%", "motion": "stretches V–O and Ta–O"}, {"frequency_cm-1": 744, "symmetry": "A1g", "relative_intensity": null, "raman_active": true, "kinetic_energy": "O 100%", "motion": "stretches Ta–O"}, {"frequency_cm-1": 747, "symmetry": "A1u", "relative_intensity": null, "raman_active": false, "kinetic_energy": "O 100%", "motion": "stretches Ta–O"}]}}, "ground_state": {"method": "r²SCAN+U", "program": "dft", "energy_above_hull_meV_per_atom": 89, "magnetic_order": "antiferromagnetic"}, "notes_on_the_results": {"notes": ["No line or strength counts as a value, since the structure is unstable.", "The Born charges, as means over directions and each element's atoms, are 2.79 for Mn, 6.45 for Ta, 7.43 for V and −2.78 for O. A line's dipole needn't follow from the mean Born charges, since their principal values run from 2.88 to 8.24 for Ta, from 5.15 to 8.57 for V and from −4.59 to −1.11 for O.", "An imaginary frequency means that in r²SCAN+U the crystal would distort along that vibration. Moving the atoms along the vibration at 139i cm⁻¹ would lower the space group to P31c.", "The remaining notes are on the crystal's structure and ground state.", "In rougher runs, whose k-points may differ, another magnetic order lies only 1.7 meV per Mn above the one that is given, and has a gap in r²SCAN+U that is about 0.3 eV narrower."]}, "run_times": {"this_property": ["r²SCAN+U finite-difference Γ-point phonons with their ground state (18 atoms, 144 k-points, spin-polarised): 2.8 min on 16 vCPUs (AMD EPYC).", "r²SCAN+U single point with Berry-phase polarisation, 10 runs (18 atoms, 256 k-points, spin-polarised): 8 to 42 s each on 16 vCPUs (AMD EPYC), summing to 4.7 min.", "HSE06 single point (18 atoms, 48 k-points, spin-polarised): 19 s on 16 vCPUs (AMD EPYC).", "HSE06 DFPT permittivity and Born charges with their ground state (18 atoms, 48 k-points, further k-points of its own for the field's response, spin-polarised): 2.4 min on 32 vCPUs (AMD EPYC).", "Together these used 3.4 vCPU-hours."]}}